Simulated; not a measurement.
{"formula": "BaYCuTe3", "space_group": "Cmcm", "property": "point defect", "of": {"defect": "Y on Ba's site"}, "method": {"name": "HSE06 supercell at one k-point, with the atoms held where r²SCAN+rVV10 left them after a search in PBEsol, and corrected for its size", "program": "VASP 6.6.1, with our DFT code for the band gap and the permittivities, and pydefect 0.10.1 for the correction"}, "notes": ["Charges from +1 to −1 were calculated, in a supercell of 48 atoms whose images lie 9.9 Å apart. There, at one mean-value k-point, away from Γ, VASP relaxed eleven defect structures with PBEsol, and then, with r²SCAN+rVV10, the best at each charge that the defect held. A relaxation stops, often at its first step in the second functional, once it is predicted to gain under 4 meV more in the first or 8 meV in the second, and that gain is counted. One that runs out of steps may have up to 50 meV left. The size correction (after Kumagai and Oba) uses a static permittivity of 13.5 to 17.6 by axis.", "Only the nearest neighbours are listed, so longer bonds may be left out.", "A shallow level's depth isn't the hybrid's own, since the model takes its mass and permittivity from the study in r²SCAN.", "The remaining notes are on the crystal's structure and ground state.", "r²SCAN+rVV10 puts Cu's and Ag's filled d levels too high, so such a compound's gap is typically 0.6 to 1.1 eV too narrow, and can close.", "With spin–orbit coupling a gap in r²SCAN+rVV10 is usually too narrow, so it needn't be nearer the real one than the gap without."], "caution": "Some of these results are doubtful; see the notes after them.", "structure": {"cell": {"a": 4.41, "b": 14.79, "c": 11.355}, "sites": [["Ba", "4c", 0, 0.2507, 0.25], ["Y", "4a", 0, 0, 0], ["Cu", "4c", 0, 0.5334, 0.25], ["Te", "4c", 0, 0.9306, 0.25], ["Te", "8f", 0, 0.3625, 0.5613]], "relaxed_in": "r²SCAN+rVV10", "starting_structure": "a measured one from the Crystallography Open Database"}, "values": {"host_band_gap_eV": 1.16, "stable_charges": [1, 0], "transition_levels": [{"charges": "+1/0", "above_valence_band_eV": 1.13, "below_conduction_band_eV": 0.03, "kind": "shallow donor"}]}, "ground_state": {"method": "r²SCAN+rVV10", "program": "our DFT code", "energy_above_hull_meV_per_atom": 0, "magnetic_order": "none"}, "notes_on_the_results": {"notes": ["VASP then ran HSE06 on three of the defect's structures and on the perfect cell, with the atoms held. Those are the states that were stable in r²SCAN or might become so, and the hybrid hasn't tested any other charge. The valence-band top is the perfect cell's highest level, moved by r²SCAN's step from its k-point to the true top, and the gap of 1.2 eV is HSE06's by our DFT code. These values leave out spin–orbit coupling, which narrows the ground state's gap by 0.19 eV.", "As the Fermi level rises through the gap, the defect's charge goes from +1 to 0. (+1/0) is shallow: no deeper state of its electron was found, and a hydrogen-like model with a calculated band mass of 0.51 free-electron masses binds it by roughly 0.029 eV. No negative state was found to be stable in the gap (though the crossing (+1/−1) lies only 0.20 eV inside the conduction band).", "Counting from the valence-band top, the study from r²SCAN+rVV10's energies, in the same gap, has (+1/0) shallow, about 0.029 eV from the conduction-band bottom by a hydrogen-like model.", "At a charge of +1, it has 8 Te at 3.16 to 4.05 Å and 2 Cu at 3.55 to 3.74 Å, where Ba had 8 Te at 3.46 to 3.90 Å and 3 Cu at 3.90 to 4.18 Å (of which 1 Cu is now 4.54 Å away), and lies 0.3 Å off the site.", "At a charge of −1 the extra electrons spread widely from each of the search's usual starting structures that settled in PBEsol, whose conduction band lies too low. So four distorted starting structures were relaxed again at a k-point where that band lies 0.51 eV higher. None gave a settled structure with those electrons localised in the gap. A DX centre isn't ruled out."], "on_the_method": {"known_error": "This sort of defect wasn't checked systematically, but donors' levels deeper than 0.1 eV were 0.3 eV from measured ones on average, and anion vacancies' 0.5 eV."}}, "run_times": {"this_property": ["Our DFT code, r²SCAN single point, 2 runs (12 atoms): 10 s (24 k-points) and 18 s (120 k-points) on 4 vCPUs (AMD EPYC).", "Our DFT code, r²SCAN single point with band energies (12 atoms, 80 k-points, bands at 82 k-points): 15 s on 16 vCPUs (AMD EPYC).", "Our DFT code, r²SCAN single point with band energies (12 atoms, 80 k-points, bands at 17 k-points): 11 s on 4 vCPUs (AMD EPYC).", "Our DFT code, HSE06 single point with band energies (12 atoms, 48 k-points, bands at 1 k-point): 3.0 min on 16 vCPUs (AMD EPYC).", "Our DFT code, HSE06 single point (12 atoms, 48 k-points): 2.6 min on 16 vCPUs (AMD EPYC).", "Our DFT code, r²SCAN single point with band energies (12 atoms, 81 k-points, bands at 4 k-points): 20 s on 4 vCPUs (AMD EPYC).", "Our DFT code, r²SCAN DFPT Γ-point phonons, permittivity and Born charges with their ground state (12 atoms, 80 k-points, 605-point k-mesh for the density and further k-points of its own for the field's response): 2.7 min on 16 vCPUs (AMD EPYC).", "pydefect, finite-size charge corrections, 14 runs: 2 to 5 s each on 4 vCPUs (AMD EPYC), summing to 47 s.", "Its runs, timed or not, include those on the perfect crystal, and the semilocal search for the defect's structures."]}}